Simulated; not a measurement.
{"formula": "Rb2Pt3NpS6", "space_group": "Fmmm", "property": "magnetic ground state among collinear orders", "method": {"name": "r²SCAN+rVV10", "program": "dft", "known_error": "On compounds of Ce, Yb and the actinides in our tests, it told rightly whether a magnet has a net moment or is an antiferromagnet in 29 of 41, and gave moments to 30 of 43 that have no magnetic order."}, "notes": ["The moments are spins alone, and a site's is that within a sphere whose radius is about 0.4 of its atom's shortest bond.", "The values with spin–orbit coupling rest on a further run, with no atom moved and the spins started along c. All the others leave it out. A small change in an actinide's spin doesn't show that the coupling matters little.", "A partly filled 5f shell has several states in r²SCAN, and a calculation can end in one that is up to 0.1 eV per atom above the lowest, with another gap and another ranking of the magnetic orders.", "The moments on neptunium are the spins alone, without the orbital moment, which opposes the spin and is usually as large or larger. The real moments on neptunium, and their order, may be quite different, or they may vanish.", "r²SCAN puts the filled 5f levels of neptunium too high and the empty ones too low, so the real gap may be much wider than r²SCAN's.", "With spin–orbit coupling a gap in r²SCAN+rVV10 is usually too narrow, so it needn't be nearer the real one than the gap without."], "caution": "Some of these results are doubtful; see the notes after them.", "structure": {"cell": {"a": 9.74, "b": 14.305, "c": 16.805}, "sites": [["Rb", "8f", 0.25, 0.25, 0.25], ["Rb", "8h", 0, 0.1923, 0], ["Pt", "8g", 0.3271, 0, 0], ["Pt", "16n", 0.1634, 0, 0.1612], ["Np", "8i", 0, 0, 0.336], ["S", "16m", 0, 0.1104, 0.2021], ["S", "32p", 0.1952, 0.1135, 0.3998]], "relaxed_in": "r²SCAN+rVV10", "starting_structure": "a guess, made by putting other elements into another crystal's structure, and relaxing or resizing it with learned potentials"}, "values": {"magnetic_order": "antiferromagnetic", "kind_of_order_is_decided_in_this_method": true, "net_moment_μB_per_formula_unit": 0.0, "site_moments_μB": {"Np": [2.9, -2.9]}, "with_spin_orbit": {"sizes_of_spin_moments_μB": {"Np": 2.73}}, "without_it_on_the_same_k_points": {"sizes_of_spin_moments_μB": {"Np": 2.9}}, "list_of_orders": [{"order": "spins opposed in all of the Np–Np pairs at 5.51 Å, all at 5.66 Å and none at 7.71 Å", "energy_meV_per_magnetic_atom": -5.4}, {"order": "the ground state's order (spins opposed in all of the Np–Np pairs at 5.51 Å, all at 5.66 Å and all at 7.71 Å)", "energy_meV_per_magnetic_atom": -5.3}, {"order": "spins opposed in none of the Np–Np pairs at 5.51 Å, all at 5.66 Å and all at 7.71 Å", "energy_meV_per_magnetic_atom": -3.9}, {"order": "spins opposed in none of the Np–Np pairs at 5.51 Å, all at 5.66 Å and none at 7.71 Å", "energy_meV_per_magnetic_atom": -3.9}, {"order": "parallel spins", "energy_meV_per_magnetic_atom": 0}]}, "ground_state": {"method": "r²SCAN+rVV10", "program": "dft", "energy_above_hull_meV_per_atom": 0}, "notes_on_the_results": {"notes": ["By their coarse meshes of k-points, the list's energies can be several meV off.", "Spins are opposed in all of the Np–Np pairs at 5.51 Å and in all at 5.66 Å. The spins form alternating (001) layers, 2.9 to 5.5 Å apart.", "This is the lowest state found from 11 collinear starts. The list's distances and energies, per Np, are from rougher runs with fewer k-points, on the structure relaxed from parallel spins. With the full k-points, and relaxed only where that promised a gain, this state lies 5.5 meV per Np below parallel spins. Relaxing this order promised next to no gain, so its structure is the one to which the parallel start relaxed. The order that is lowest in the list has no final run to set against this one, so the pattern of the opposed spins is in doubt. The list leaves out further states, from −2.8 up."]}}